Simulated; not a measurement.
{"formula": "LiI", "space_group": "Fm-3m", "property": "the electronic and static permittivities, Born charges and optical vibrations at Γ", "method": {"name": "the dielectric response, starting from the crystal as relaxed in HSE06", "program": "our DFT code", "run_in": "HSE06", "as_run": ["Our DFT code calculated the response to a field and the vibrations at Γ by perturbation theory in HSE06, for the relaxed crystal."], "by_quantity": ["birefringence: HSE06, of the electrons alone, at long wavelengths; in size", "refractive index: HSE06, of the electrons alone, at long wavelengths"], "in_general": "Perturbation theory gives the electronic permittivity and, except in most magnets, the Born charges. Where it can't take the ground state's functional, another stands in. Harmonic vibrations give the ions' part. Against measurements, r²SCAN's electronic permittivity was typically 5% off (HSE06's 2%), at worst 31% high or 66% low, and the top frequency 3%. Across 120 crystals, r²SCAN's static permittivity was typically 4% off below 20, and 21% above. Our DFT code gives the electrons' response and force constants. A repeat uses VASP. Our own scripts take slopes where runs give only forces or Berry phases, impose symmetry and sum rules, find the modes, and apply Gonze and Lee's formulas."}, "notes": ["Our DFT code calculated the response to a field and the vibrations at Γ by perturbation theory in HSE06, for the relaxed crystal."], "structure": {"cell": {"a": 6.003}, "sites": [["Li", "4a", 0, 0, 0], ["I", "4b", 0.5, 0.5, 0.5]], "relaxed_in": "HSE06", "starting_structure": "a measured one from the Crystallography Open Database"}, "values": {"electronic_permittivity": 3.87, "static_permittivity": 22.4, "refractive_index": 1.967, "birefringence": 0, "lowest_optical_vibration_at_Γ_in_cm⁻¹": 114, "highest_vibration_at_Γ_without_the_longitudinal_shift_in_cm⁻¹": 114, "highest_vibration_at_Γ_with_the_longitudinal_shift_in_cm⁻¹": 275}, "notes_on_the_results": {"notes": ["Electronic permittivity ε∞, with the ions held: 3.87. Well below the gap and above the vibrations, the mean gives a refractive index of 1.967.", "Born charges in e, as means over directions: Li +1.32, I −1.32.", "Static permittivity, with the ions free and the cell held: 22.4. The ions' part comes from the vibration at 114 cm⁻¹, whose kinetic energy is 95% Li.", "Optical vibrations at Γ, without the longitudinal shift, in cm⁻¹: 114* (×3). Those marked * are infrared-active. With the field that a long polar wave brings, the highest frequency in any direction is 275 cm⁻¹."]}, "run_times": {"this_calculation": ["Our DFT code, HSE06 DFPT Γ-point phonons with their ground state (2 atoms, 6×6×6 k-mesh): 19 s on 16 vCPUs (Intel Xeon).", "Our DFT code, HSE06 single point (2 atoms, 4×4×4 k-mesh): 6 s on 16 vCPUs (Intel Xeon).", "Our DFT code, HSE06 DFPT permittivity and Born charges with their ground state (2 atoms, 4×4×4 k-mesh, 4×4×4 k-mesh for the field's response in a reduced basis, 3×3×3 k-mesh for the exact exchange in that response): 16 s on 16 vCPUs (Intel Xeon).", "Together these used 11 vCPU-minutes."]}}